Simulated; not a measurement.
{"material": "amorphous SiO₂/largely crystalline HfO₂ with an oxide layer of 75% Zr and 25% Ti", "family": "dipole layers between amorphous silica and largely crystalline hafnia", "design": {"dopant": "Zr", "codopant": "Ti", "share": 25}, "added_cations_1e14_per_cm2": {"Ti": 1.81, "Zr": 5.44}, "method": "Learned potentials made this structure. NEP89 quenched the two films, and PET-MAD relaxed them, and then, with every mass set to 25 u, melted the middle of the stack at 5000 K, held it at 3200 K for 4.5 ps, cooled it to 1400 K in 9 ps and then to 100 K, and relaxed it. r²SCAN at 500 eV (PAW, Γ point, dipole correction) then relaxed it for up to 12 steps, towards 0.12 eV/Å. Atoms tagged 0 stayed where the potentials put them, and those tagged 2 moved as one body. The undoped stacks' and crystalline oxides' values were calculated beforehand in the DFT code, with the same PAW files. A threshold shift is the vacuum step of a blank, which is the same stack with a layer of HfO₂, less this stack's.", "check_against_measurements": "This method missed its check: for six elements, differences between mean shifts were 0.32 V off, where 0.25 was allowed and predicting no change gives 0.44. That supports a large change's direction, and not its size. The other quantities are unchecked. Measured with Ti alone, in other stacks: about +0.25 V for 1 nm of its oxide (Maeng et al., Applied Physics Letters 96, 082905, 2010). No measured shift was compared for Zr.", "limits": "There is no silicon channel, gate metal or fixed charge, and the layer was put at the interface by hand. The potentials have no explicit long-range electrostatics. PET-MAD's energies favour large dipoles more than r²SCAN's do, so it probably exaggerates differences between layers. The slab's free faces can set its gap. The melt's height is fixed by an assumed volume for each oxide, which the added thickness mostly repeats.", "note": "This is one small glass. Its step scatters from glass to glass by 0.6 to 1.2 V, depending on the layer, so only the mean of many is a prediction. A state's shares are as the DFT code divides it among the atoms, and another division would give other shares.", "zero_of_the_shifts": "The blank only adds HfO₂ to HfO₂, which should shift nothing, yet its vacuum step lies 0.26 ± 0.05 V from that of the stack with no layer, for an unknown cause. So the zero of these shifts is unsure by about that much, and those from the blank were mostly more negative than the measured ones. This layer's mean shift is negative from the blank and positive from the stack with no layer, so the calculation doesn't show which way it moves a threshold.", "threshold_shift_of_all_cells_V": {"mean": -0.047, "standard_error": 0.061, "cells": 127, "mean_from_the_stack_with_no_layer": 0.218}, "r2SCAN": {"vacuum_step_hafnia_less_silica_eV": -2.2, "slab_gap_eV": 2.809, "highest_filled_state_shares": {"O": 0.95, "Si": 0.05, "Hf": 0.0, "Zr": 0.0, "Ti": 0.0}, "lowest_empty_state_shares": {"O": 0.2, "Si": 0.01, "Hf": 0.03, "Zr": 0.02, "Ti": 0.75}, "threshold_shift_V": 0.409, "largest_force_left_eV_per_angstrom": 0.331, "dopants": {"Ti": {"effective_coordination_number": 4.23, "oxygen_bond_angstrom": 1.864, "share_of_its_oxygens_on_Si": 0.38, "share_of_its_oxygens_on_Hf": 0.12}, "Zr": {"effective_coordination_number": 5.02, "oxygen_bond_angstrom": 2.053, "share_of_its_oxygens_on_Si": 0.33, "share_of_its_oxygens_on_Hf": 0.48}}, "Si_O_Si_bridges": 43, "oxygens_on_one_Si": 11, "O_O_bonds": 0}, "structure_from_the_learned_potentials": {"cell_angstrom": [10.5, 10.5, 29.0], "elements": "O O Si O Si O Si O O O O Si O Si O O Si O O O O O O Si O O O O Si O O O Si Si Si O O Si O O Si O Si O O Si Si O O Si O Si Si O Si Si O O O O O O O O O O O Si O O Si Si Hf O O Hf O Hf Hf O O O O O O Hf O Hf O O O O O Hf Hf O Hf Hf O O Hf Hf O O Hf Hf Hf O O Hf O Hf O O O O O O Hf Hf O O O Hf O Hf O O O O O O O O O O O O Hf O O O Hf Hf O Zr O O O O O Zr O O O Zr Zr O Zr O O Ti O O Zr O Ti O", "tags": "111000110001001010101111110011110111101001001100010100001011100110110101222222112212222211212222122111211211212111222212121211211121111121121121111111111111111111111111", "positions_angstrom": [[0.826, 2.566, 11.337], [4.197, 0.286, 10.331], [2.301, 6.569, 10.615], [10.055, 2.446, 8.929], [4.059, 4.326, 5.979], [10.076, 6.903, 7.77], [7.942, 9.014, 14.128], [7.505, 7.725, 15.019], [9.13, 8.247, 5.892], [6.52, 6.773, 7.734], [8.006, 0.011, 5.824], [4.277, 9.034, 10.474], [5.602, 4.932, 5.913], [1.937, 6.441, 5.671], [1.188, 7.27, 9.704], [5.473, 0.71, 6.561], [6.244, 5.553, 11.984], [7.048, 4.171, 7.966], [6.855, 7.056, 12.068], [9.766, 10.467, 7.677], [8.908, 0.596, 10.215], [5.493, 8.186, 9.768], [3.184, 9.128, 9.146], [3.02, 0.262, 9.176], [4.851, 3.409, 9.383], [8.993, 9.766, 15.164], [3.003, 5.303, 5.133], [2.064, 6.485, 7.296], [10.071, 9.545, 16.339], [7.139, 4.662, 12.99], [2.081, 3.332, 9.229], [4.732, 5.616, 12.517], [3.913, 1.186, 6.405], [8.25, 7.61, 11.477], [6.442, 3.81, 9.483], [8.723, 1.876, 12.525], [4.352, 2.989, 15.915], [9.46, 9.825, 6.187], [6.455, 5.136, 10.422], [7.665, 1.368, 8.018], [1.809, 9.397, 5.928], [8.043, 7.926, 9.878], [6.841, 5.403, 6.91], [6.835, 9.361, 7.937], [8.618, 8.73, 12.65], [0.985, 2.29, 9.763], [6.793, 7.977, 8.792], [0.389, 10.054, 5.403], [3.007, 0.001, 5.696], [7.902, 1.458, 11.18], [3.948, 2.685, 5.687], [3.444, 4.154, 9.011], [1.074, 7.456, 8.131], [0.328, 6.162, 5.366], [9.141, 1.09, 8.693], [9.542, 6.713, 6.244], [6.726, 0.421, 11.493], [3.537, 4.511, 7.46], [7.303, 2.718, 10.323], [10.017, 4.261, 12.926], [3.248, 5.509, 9.88], [3.166, 1.264, 7.851], [1.465, 8.93, 7.491], [1.095, 0.389, 13.466], [4.821, 9.199, 12.138], [2.218, 7.992, 5.166], [9.81, 9.593, 17.937], [10.478, 5.754, 12.504], [8.254, 5.712, 6.131], [1.549, 0.767, 9.663], [6.946, 0.243, 7.067], [5.723, 10.468, 12.66], [9.864, 8.944, 23.43], [2.86, 2.447, 21.861], [8.109, 4.851, 23.856], [8.113, 1.037, 22.341], [9.858, 2.449, 21.858], [4.611, 1.037, 22.344], [0.954, 5.393, 18.664], [8.137, 1.835, 20.074], [2.86, 7.695, 21.845], [1.112, 10.089, 23.862], [7.875, 4.962, 16.247], [8.115, 10.093, 23.862], [9.862, 5.168, 22.042], [6.362, 8.946, 23.434], [6.36, 10.422, 22.052], [1.114, 6.283, 22.324], [8.032, 9.183, 19.952], [4.515, 3.819, 19.796], [4.608, 10.092, 23.867], [1.031, 9.154, 19.861], [9.867, 7.695, 21.842], [2.862, 3.7, 23.443], [6.361, 3.704, 23.438], [8.11, 2.407, 23.814], [0.881, 3.138, 16.243], [9.86, 3.701, 23.44], [9.863, 10.422, 22.046], [5.197, 5.567, 16.76], [6.246, 2.559, 19.732], [4.22, 5.361, 18.466], [4.613, 2.405, 23.818], [5.885, 1.75, 17.904], [6.451, 8.067, 19.813], [1.112, 1.036, 22.34], [10.001, 2.645, 19.754], [8.095, 6.53, 20.187], [1.112, 7.647, 23.8], [9.732, 8.162, 19.73], [1.112, 4.845, 23.858], [8.181, 5.633, 18.183], [4.654, 7.869, 14.812], [4.702, 9.149, 19.801], [6.362, 5.168, 22.036], [8.115, 7.653, 23.796], [6.357, 2.448, 21.858], [2.864, 5.165, 22.044], [2.824, 8.056, 19.71], [8.113, 6.286, 22.322], [2.677, 6.671, 18.228], [4.613, 4.85, 23.858], [1.151, 3.891, 20.122], [2.862, 8.944, 23.432], [1.102, 1.284, 20.185], [5.939, 7.593, 16.211], [1.108, 2.402, 23.815], [0.269, 2.105, 17.921], [5.597, 9.293, 17.193], [6.649, 9.968, 13.918], [6.364, 7.698, 21.844], [6.818, 7.136, 18.073], [1.115, 6.647, 20.234], [0.617, 8.344, 15.978], [6.767, 4.17, 18.59], [0.711, 0.254, 16.209], [4.615, 7.652, 23.796], [9.882, 6.825, 18.212], [2.813, 2.715, 19.712], [2.862, 10.42, 22.049], [4.604, 6.596, 20.069], [3.269, 0.122, 15.285], [4.612, 6.284, 22.323], [4.555, 0.067, 18.298], [3.254, 7.74, 11.236], [0.144, 2.172, 13.098], [2.908, 1.409, 18.156], [2.648, 5.882, 14.604], [0.721, 5.125, 16.47], [4.628, 1.266, 20.171], [1.846, 2.779, 14.504], [6.132, 3.471, 16.598], [9.844, 2.813, 15.113], [10.368, 6.434, 13.994], [9.601, 4.322, 18.756], [8.328, 4.098, 14.422], [3.703, 7.155, 13.324], [9.442, 6.5, 11.524], [1.218, 0.154, 18.384], [2.824, 9.419, 18.126], [1.499, 5.903, 11.887], [1.202, 6.663, 15.173], [4.854, 1.252, 13.109], [7.056, 2.756, 15.074], [3.664, 1.88, 14.508], [1.998, 8.207, 13.928], [1.733, 9.824, 14.738], [2.588, 4.117, 18.104]]}, "structure_after_r2SCAN": {"cell_angstrom": [10.5, 10.5, 29.0], "elements": "O O Si O Si O Si O O O O Si O Si O O Si O O O O O O Si O O O O Si O O O Si Si Si O O Si O O Si O Si O O Si Si O O Si O Si Si O Si Si O O O O O O O O O O O Si O O Si Si Hf O O Hf O Hf Hf O O O O O O Hf O Hf O O O O O Hf Hf O Hf Hf O O Hf Hf O O Hf Hf Hf O O Hf O Hf O O O O O O Hf Hf O O O Hf O Hf O O O O O O O O O O O O Hf O O O Hf Hf O Zr O O O O O Zr O O O Zr Zr O Zr O O Ti O O Zr O Ti O", "tags": "111000110001001010101111110011110111101001001100010100001011100110110101222222112212222211212222122111211211212111222212121211211121111121121121111111111111111111111111", "positions_angstrom": [[0.808, 2.576, 11.351], [4.213, 0.292, 10.291], [2.328, 6.579, 10.589], [10.055, 2.446, 8.929], [4.059, 4.326, 5.979], [10.076, 6.903, 7.77], [7.91, 9.305, 13.968], [7.534, 8.081, 14.963], [9.13, 8.247, 5.892], [6.52, 6.773, 7.734], [8.006, 0.011, 5.824], [4.282, 9.045, 10.427], [5.602, 4.932, 5.913], [1.937, 6.441, 5.671], [1.205, 7.276, 9.7], [5.473, 0.71, 6.561], [6.292, 5.661, 11.988], [7.048, 4.171, 7.966], [6.907, 7.163, 12.029], [9.766, 10.467, 7.677], [8.92, 0.58, 10.204], [5.5, 8.172, 9.772], [3.192, 9.135, 9.115], [3.014, 0.268, 9.163], [4.875, 3.421, 9.403], [8.99, 10.156, 14.873], [3.003, 5.303, 5.133], [2.064, 6.485, 7.296], [9.987, 9.898, 16.098], [7.208, 4.825, 13.016], [2.105, 3.324, 9.262], [4.79, 5.776, 12.567], [3.913, 1.186, 6.405], [8.275, 7.743, 11.41], [6.466, 3.84, 9.495], [8.776, 1.82, 12.502], [4.314, 3.081, 15.536], [9.46, 9.825, 6.187], [6.452, 5.169, 10.446], [7.665, 1.368, 8.018], [1.809, 9.397, 5.928], [8.068, 7.992, 9.816], [6.841, 5.403, 6.91], [6.835, 9.361, 7.937], [8.594, 8.926, 12.522], [0.981, 2.292, 9.775], [6.793, 7.977, 8.792], [0.389, 10.054, 5.403], [3.007, 0.001, 5.696], [7.935, 1.478, 11.152], [3.948, 2.685, 5.687], [3.463, 4.146, 9.011], [1.074, 7.456, 8.131], [0.328, 6.162, 5.366], [9.141, 1.09, 8.693], [9.542, 6.713, 6.244], [6.69, 0.495, 11.38], [3.537, 4.511, 7.46], [7.375, 2.778, 10.324], [9.962, 4.38, 12.765], [3.272, 5.508, 9.879], [3.166, 1.264, 7.851], [1.465, 8.93, 7.491], [1.571, 0.751, 13.543], [4.8, 9.244, 12.103], [2.218, 7.992, 5.166], [9.626, 9.998, 17.668], [10.473, 5.858, 12.394], [8.254, 5.712, 6.131], [1.554, 0.769, 9.682], [6.946, 0.243, 7.067], [5.645, 10.592, 12.52], [9.602, 9.528, 23.188], [2.598, 3.031, 21.619], [7.847, 5.435, 23.614], [7.85, 1.62, 22.099], [9.596, 3.033, 21.616], [4.349, 1.62, 22.102], [0.74, 5.866, 18.444], [7.919, 2.227, 19.894], [2.598, 8.278, 21.602], [0.85, 10.672, 23.62], [7.61, 5.682, 16.106], [7.853, 10.677, 23.62], [9.6, 5.751, 21.8], [6.1, 9.529, 23.192], [6.098, 11.005, 21.81], [0.851, 6.866, 22.082], [7.719, 9.617, 19.543], [4.354, 4.3, 19.464], [4.346, 10.676, 23.625], [0.758, 9.658, 19.66], [9.605, 8.279, 21.6], [2.6, 4.284, 23.2], [6.099, 4.287, 23.196], [7.847, 2.991, 23.572], [1.014, 3.572, 16.18], [9.598, 4.285, 23.198], [9.601, 11.005, 21.804], [4.917, 5.732, 16.407], [6.028, 2.902, 19.472], [4.104, 5.88, 18.229], [4.351, 2.989, 23.576], [5.652, 2.031, 17.674], [6.072, 8.568, 19.484], [0.85, 1.62, 22.098], [9.774, 3.094, 19.517], [7.863, 7.062, 19.949], [0.849, 8.23, 23.558], [9.447, 8.647, 19.472], [0.85, 5.429, 23.616], [7.936, 6.034, 18.099], [4.621, 8.122, 14.776], [4.375, 9.698, 19.598], [6.1, 5.752, 21.794], [7.852, 8.236, 23.554], [6.095, 3.031, 21.615], [2.601, 5.749, 21.802], [2.548, 8.525, 19.488], [7.85, 6.869, 22.08], [2.478, 7.095, 18.0], [4.351, 5.433, 23.616], [0.955, 4.366, 19.847], [2.599, 9.527, 23.19], [0.891, 1.79, 19.965], [5.94, 7.726, 16.073], [0.845, 2.986, 23.573], [0.057, 2.527, 17.708], [5.538, 9.372, 17.293], [6.576, 10.193, 13.802], [6.102, 8.282, 21.602], [6.083, 7.052, 18.105], [0.861, 7.159, 19.986], [0.515, 8.66, 15.806], [6.697, 4.385, 18.321], [0.65, 0.58, 16.014], [4.353, 8.235, 23.554], [9.606, 7.263, 17.992], [2.628, 3.178, 19.44], [2.599, 11.003, 21.806], [4.262, 7.134, 19.913], [3.385, 0.301, 15.454], [4.35, 6.868, 22.081], [4.302, 0.43, 17.951], [3.265, 7.763, 11.206], [0.092, 2.392, 13.134], [2.658, 1.856, 17.863], [2.569, 6.116, 14.545], [0.534, 5.542, 16.317], [4.311, 1.763, 19.908], [1.806, 3.162, 14.404], [5.929, 3.805, 16.362], [9.892, 3.252, 15.068], [10.278, 6.548, 13.881], [9.384, 4.769, 18.567], [8.439, 4.608, 14.51], [3.707, 7.307, 13.281], [9.49, 6.667, 11.426], [0.974, 0.611, 18.193], [2.541, 9.826, 17.872], [1.52, 5.953, 11.875], [1.115, 6.95, 15.036], [4.732, 1.354, 12.914], [7.259, 3.184, 15.162], [3.456, 1.939, 14.25], [2.005, 8.442, 13.865], [1.861, 10.022, 14.802], [2.39, 4.532, 17.805]]}, "run_times": ["melt and quench of 2 cells with the learned potential PET-MAD, 64 runs (168 atoms): 2,771 to 4,837 s each on 4 vCPUs (AMD EPYC, Intel Xeon).", "r²SCAN relaxation, 128 runs (168 atoms): 106 to 725 s each on 16 vCPUs (AMD EPYC, Intel Xeon).", "HSE06 single point, 4 runs (168 atoms): 511 to 561 s each on 16 vCPUs (AMD EPYC)."]}